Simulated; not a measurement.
{"material": "amorphous SiO₂/largely crystalline HfO₂ with an oxide layer of 50% Dy and 50% Nd", "family": "dipole layers between amorphous silica and largely crystalline hafnia", "design": {"dopant": "Dy", "codopant": "Nd", "share": 50}, "added_cations_1e14_per_cm2": {"Dy": 3.63, "Nd": 3.63}, "method": "Learned potentials made this structure. NEP89 quenched the two films, and PET-MAD relaxed them, and then, with every mass set to 25 u, melted the middle of the stack at 5000 K, held it at 3200 K for 4.5 ps, cooled it to 1400 K in 9 ps and then to 100 K, and relaxed it. r²SCAN in our DFT code at 500 eV (PAW, Γ point, dipole correction) then relaxed it for up to 12 steps, towards 0.12 eV/Å. Atoms tagged 0 stayed where the potentials put them, and those tagged 2 moved as one body. The undoped stacks' and crystalline oxides' values were calculated beforehand in our DFT code, with the same PAW files. A threshold shift is the vacuum step of a blank, which is the same stack with a layer of HfO₂, less this stack's. The learned potential is poor for open 4f shells, so it melted Y in place of Dy, and only the DFT relaxation tells the two apart. There Dy is trivalent, with its 4f electrons held in the core, so their levels are left out of the gap. The learned potential is poor for open 4f shells, so it melted La in place of Nd, and only the DFT relaxation tells the two apart. There Nd is trivalent, with its 4f electrons held in the core, so their levels are left out of the gap.", "check_against_measurements": "This method missed its check: for six elements, differences between mean shifts were 0.32 V off, where 0.25 was allowed and predicting no change gives 0.44. That supports a large change's direction, and not its size. The other quantities are unchecked. Measured with Dy alone, in other stacks: about −0.25 V from a 1 nm cap, of which an unknown share reached the interface (Van Elshocht et al., Journal of Vacuum Science and Technology B 27, 209, 2009). No measured shift was compared for Nd.", "limits": "There is no silicon channel, gate metal or fixed charge, and the layer was put at the interface by hand. The potentials have no explicit long-range electrostatics. PET-MAD's energies favour large dipoles more than r²SCAN's do, so it probably exaggerates differences between layers. The slab's free faces can set its gap. The melt's height is fixed by an assumed volume for each oxide, which the added thickness mostly repeats.", "note": "This is one small glass. Its step scatters from glass to glass by 0.6 to 1.2 V, depending on the layer, so only the mean of many is a prediction. A state's shares are as our DFT code divides it among the atoms, and another division would give other shares.", "caution": "Some of these results are doubtful; see the notes after them.", "zero_of_the_shifts": "The blank only adds HfO₂ to HfO₂, which should shift nothing, yet its vacuum step lies 0.26 ± 0.05 V from that of the stack with no layer, for an unknown cause. So the zero of these shifts is unsure by about that much, and those from the blank were mostly more negative than the measured ones.", "threshold_shift_of_all_cells_V": {"mean": -0.592, "standard_error": 0.069, "cells": 128, "mean_from_the_stack_with_no_layer": -0.327}, "r2SCAN": {"vacuum_step_hafnia_less_silica_eV": -0.583, "slab_gap_eV": 4.218, "highest_filled_state_shares": {"O": 0.94, "Si": 0.03, "Hf": 0.0, "Dy": 0.03, "Nd": 0.0}, "lowest_empty_state_shares": {"O": 0.62, "Si": 0.12, "Hf": 0.03, "Dy": 0.15, "Nd": 0.09}, "threshold_shift_V": -0.834, "largest_force_left_eV_per_angstrom": 0.114, "dopants": {"Dy": {"effective_coordination_number": 4.87, "oxygen_bond_angstrom": 2.226, "share_of_its_oxygens_on_Si": 0.65, "share_of_its_oxygens_on_Hf": 0.29}, "Nd": {"effective_coordination_number": 5.65, "oxygen_bond_angstrom": 2.416, "share_of_its_oxygens_on_Si": 0.5, "share_of_its_oxygens_on_Hf": 0.5}}, "Si_O_Si_bridges": 40, "oxygens_on_one_Si": 16, "O_O_bonds": 0}, "structure_from_the_learned_potentials": {"cell_angstrom": [10.5, 10.5, 30.0], "elements": "O O O O O O Si O O O O O Si Si O O Si O O Si O O Si Si O O O Si O Si Si O O O O O Si O O O Si O O Si Si Si O Si Si Si Si Si O O Si Si O O O O O Si O O Si O O O O O O O Hf O Hf Hf O Hf Hf Hf O Hf O O O O O O O Hf Hf O Hf Hf O O O O Hf O O O Hf O O O O Hf O O O O O Hf O O O Hf Hf Hf O Hf O O O Hf Hf O O O O O O O O O O Hf Hf O O O Hf O O O O Dy O Nd Dy Dy Nd O Dy O O O O Nd O Nd O O", "tags": "11011101000011110100001111110101011001101010001011111001111110011000000121112121222212212121211121221121211211122111211112222122112212222121112211111111111111111111", "positions_angstrom": [[7.675, 1.124, 13.925], [8.038, 7.516, 13.745], [5.738, 10.232, 6.585], [4.505, 10.22, 15.875], [2.976, 2.771, 13.338], [6.435, 3.617, 11.467], [6.43, 6.566, 7.813], [9.779, 6.05, 14.892], [1.25, 0.537, 7.698], [0.655, 1.933, 5.577], [3.642, 8.702, 7.023], [6.142, 5.999, 9.335], [9.752, 4.394, 12.086], [5.156, 6.886, 10.293], [10.058, 1.322, 9.382], [9.914, 9.249, 14.527], [0.728, 7.141, 8.214], [1.972, 6.509, 12.001], [9.621, 7.134, 5.667], [8.644, 1.46, 8.552], [10.139, 5.967, 7.971], [3.02, 0.403, 5.905], [2.162, 2.6, 14.756], [4.527, 1.358, 15.934], [7.022, 5.448, 14.964], [5.798, 9.946, 12.968], [8.651, 6.397, 17.215], [3.432, 6.699, 12.619], [0.461, 9.756, 5.472], [4.801, 9.267, 11.903], [0.999, 1.764, 8.734], [1.897, 3.981, 15.567], [2.16, 6.698, 7.562], [0.916, 7.45, 9.794], [4.901, 2.166, 10.088], [4.944, 6.432, 7.099], [1.363, 0.512, 6.081], [7.557, 2.452, 9.271], [9.608, 2.94, 11.421], [7.773, 0.113, 8.326], [3.802, 1.018, 9.896], [8.379, 9.39, 6.155], [10.162, 5.557, 11.002], [7.14, 9.61, 7.213], [4.124, 10.233, 6.962], [3.674, 7.267, 7.734], [0.819, 1.729, 14.343], [10.28, 2.947, 6.562], [0.569, 6.859, 11.266], [8.361, 5.939, 14.148], [9.212, 8.576, 13.234], [6.518, 2.355, 10.513], [8.432, 4.952, 12.867], [0.056, 8.493, 7.618], [9.87, 8.713, 6.166], [3.57, 9.265, 16.866], [5.27, 1.662, 17.332], [5.694, 8.288, 10.93], [4.541, 6.017, 11.541], [3.759, 8.294, 12.682], [8.977, 2.952, 16.142], [9.252, 5.818, 6.615], [8.962, 2.128, 7.1], [3.904, 10.39, 11.066], [7.224, 0.235, 12.686], [9.746, 4.379, 5.971], [3.961, 7.389, 9.329], [6.796, 8.162, 7.876], [7.65, 5.815, 7.02], [4.055, 0.388, 8.456], [0.745, 3.134, 7.878], [2.206, 1.714, 9.908], [5.219, 6.695, 22.998], [8.766, 4.251, 20.642], [5.364, 0.559, 19.117], [8.692, 5.786, 19.179], [5.218, 2.811, 24.471], [6.928, 8.417, 20.401], [3.468, 4.107, 24.101], [1.634, 0.442, 19.009], [1.719, 2.811, 24.473], [6.97, 9.358, 24.099], [10.469, 0.328, 22.713], [6.968, 2.857, 22.517], [8.901, 10.296, 16.959], [5.221, 8.063, 24.469], [5.218, 0.003, 24.523], [3.942, 7.813, 16.283], [3.467, 2.856, 22.516], [3.578, 8.322, 20.388], [3.469, 9.357, 24.099], [8.771, 1.701, 20.836], [6.966, 4.107, 24.101], [10.427, 3.039, 20.35], [10.49, 9.626, 18.804], [3.356, 4.424, 18.719], [3.469, 0.329, 22.709], [8.417, 9.678, 12.35], [8.717, 6.693, 22.999], [10.472, 8.108, 22.512], [1.891, 9.498, 20.396], [2.004, 9.706, 17.083], [10.469, 9.355, 24.1], [1.621, 1.679, 20.825], [3.47, 5.58, 22.712], [1.653, 4.204, 20.575], [5.32, 1.701, 20.804], [1.718, 6.693, 22.997], [0.012, 1.675, 18.775], [10.456, 7.042, 19.039], [5.315, 5.507, 17.072], [8.719, 8.062, 24.47], [8.718, 0.004, 24.528], [7.064, 3.099, 20.434], [3.386, 1.481, 19.037], [5.329, 2.393, 14.961], [10.47, 2.855, 22.519], [8.736, 0.342, 18.931], [10.495, 8.411, 20.463], [3.382, 3.044, 20.348], [6.928, 9.754, 18.768], [5.22, 1.444, 22.998], [3.47, 8.106, 22.514], [1.718, 5.253, 24.524], [5.218, 5.253, 24.525], [5.124, 5.612, 19.189], [1.718, 1.443, 23.0], [8.72, 2.812, 24.474], [5.204, 9.529, 20.663], [5.164, 4.149, 20.562], [8.715, 5.253, 24.527], [6.967, 5.579, 22.711], [1.725, 6.986, 20.875], [6.972, 8.108, 22.513], [1.718, 8.061, 24.468], [6.971, 0.331, 22.711], [1.72, 0.002, 24.526], [1.674, 5.735, 19.19], [10.468, 4.107, 24.103], [4.11, 9.465, 18.422], [5.203, 6.938, 20.871], [8.641, 6.998, 20.839], [8.721, 1.444, 23.002], [10.466, 5.579, 22.713], [6.752, 7.055, 18.878], [8.709, 9.496, 20.534], [10.379, 4.502, 18.683], [3.285, 5.711, 16.186], [7.014, 4.505, 18.859], [10.442, 8.236, 16.756], [9.373, 0.964, 15.211], [10.417, 4.599, 16.343], [6.58, 7.356, 16.521], [0.556, 4.159, 13.016], [1.009, 2.283, 12.177], [3.448, 6.898, 18.958], [3.744, 5.868, 13.959], [2.958, 1.716, 15.863], [10.274, 7.891, 12.221], [6.848, 3.417, 16.719], [6.915, 0.999, 11.298], [5.21, 3.951, 13.219], [7.198, 1.828, 18.847], [1.414, 6.202, 17.107]]}, "structure_after_r2SCAN": {"cell_angstrom": [10.5, 10.5, 30.0], "elements": "O O O O O O Si O O O O O Si Si O O Si O O Si O O Si Si O O O Si O Si Si O O O O O Si O O O Si O O Si Si Si O Si Si Si Si Si O O Si Si O O O O O Si O O Si O O O O O O O Hf O Hf Hf O Hf Hf Hf O Hf O O O O O O O Hf Hf O Hf Hf O O O O Hf O O O Hf O O O O Hf O O O O O Hf O O O Hf Hf Hf O Hf O O O Hf Hf O O O O O O O O O O Hf Hf O O O Hf O O O O Dy O Nd Dy Dy Nd O Dy O O O O Nd O Nd O O", "tags": "11011101000011110100001111110101011001101010001011111001111110011000000121112121222212212121211121221121211211122111211112222122112212222121112211111111111111111111", "positions_angstrom": [[7.784, 1.146, 13.928], [8.111, 7.501, 13.68], [5.738, 10.232, 6.585], [4.608, 10.36, 15.742], [3.175, 2.954, 13.4], [6.426, 3.676, 11.465], [6.43, 6.566, 7.813], [9.889, 6.058, 14.772], [1.25, 0.537, 7.698], [0.655, 1.933, 5.577], [3.642, 8.702, 7.023], [6.142, 5.999, 9.335], [9.951, 4.423, 12.013], [5.186, 6.934, 10.283], [10.06, 1.292, 9.353], [9.948, 9.266, 14.547], [0.728, 7.141, 8.214], [2.063, 6.622, 11.995], [9.621, 7.134, 5.667], [8.644, 1.46, 8.552], [10.139, 5.967, 7.971], [3.02, 0.403, 5.905], [2.323, 2.766, 14.796], [4.695, 1.484, 15.875], [7.128, 5.408, 14.835], [5.876, 10.019, 12.935], [8.843, 6.39, 17.132], [3.514, 6.791, 12.634], [0.461, 9.756, 5.472], [4.867, 9.343, 11.885], [0.999, 1.764, 8.734], [2.007, 4.139, 15.584], [2.16, 6.698, 7.562], [0.97, 7.516, 9.769], [4.956, 2.188, 10.037], [4.944, 6.432, 7.099], [1.363, 0.512, 6.081], [7.588, 2.486, 9.268], [9.886, 2.956, 11.366], [7.773, 0.113, 8.326], [3.843, 1.058, 9.876], [8.379, 9.39, 6.155], [10.284, 5.626, 10.956], [7.14, 9.61, 7.213], [4.124, 10.233, 6.962], [3.674, 7.267, 7.734], [1.013, 1.859, 14.343], [10.28, 2.947, 6.562], [0.658, 6.94, 11.253], [8.482, 5.919, 14.035], [9.276, 8.61, 13.23], [6.548, 2.415, 10.523], [8.591, 4.916, 12.775], [0.056, 8.493, 7.618], [9.87, 8.713, 6.166], [3.767, 9.357, 16.764], [5.491, 1.71, 17.256], [5.719, 8.359, 10.875], [4.614, 6.095, 11.568], [3.84, 8.384, 12.698], [9.095, 3.064, 16.087], [9.252, 5.818, 6.615], [8.962, 2.128, 7.1], [3.945, 10.464, 11.077], [7.312, 0.292, 12.675], [9.746, 4.379, 5.971], [3.961, 7.389, 9.329], [6.796, 8.162, 7.876], [7.65, 5.815, 7.02], [4.055, 0.388, 8.456], [0.745, 3.134, 7.878], [2.246, 1.742, 9.872], [5.385, 6.832, 22.935], [8.928, 4.396, 20.598], [5.533, 0.689, 19.067], [8.851, 5.916, 19.134], [5.384, 2.948, 24.408], [7.106, 8.551, 20.329], [3.634, 4.244, 24.038], [1.829, 0.618, 19.0], [1.885, 2.948, 24.41], [7.136, 9.495, 24.036], [10.635, 0.465, 22.65], [7.134, 2.994, 22.454], [9.116, 10.452, 16.934], [5.387, 8.2, 24.406], [5.384, 0.14, 24.46], [4.304, 7.908, 16.274], [3.633, 2.993, 22.453], [3.752, 8.455, 20.32], [3.635, 9.494, 24.036], [8.94, 1.841, 20.771], [7.132, 4.244, 24.038], [10.593, 3.193, 20.299], [10.709, 9.798, 18.757], [3.5, 4.588, 18.655], [3.635, 0.466, 22.646], [8.476, 9.704, 12.343], [8.883, 6.83, 22.936], [10.638, 8.245, 22.449], [2.083, 9.642, 20.357], [2.161, 9.652, 16.883], [10.635, 9.492, 24.037], [1.788, 1.807, 20.761], [3.636, 5.717, 22.649], [1.822, 4.35, 20.534], [5.501, 1.842, 20.745], [1.884, 6.83, 22.934], [0.208, 1.841, 18.726], [10.584, 7.215, 18.972], [5.493, 5.506, 17.005], [8.885, 8.199, 24.407], [8.884, 0.141, 24.465], [7.228, 3.235, 20.377], [3.566, 1.673, 18.972], [5.504, 2.56, 14.952], [10.636, 2.992, 22.456], [8.919, 0.494, 18.886], [10.681, 8.568, 20.403], [3.549, 3.21, 20.291], [7.111, 9.924, 18.749], [5.386, 1.581, 22.935], [3.636, 8.243, 22.451], [1.884, 5.39, 24.461], [5.384, 5.39, 24.462], [5.3, 5.752, 19.126], [1.885, 1.58, 22.938], [8.886, 2.949, 24.411], [5.361, 9.657, 20.59], [5.319, 4.297, 20.5], [8.881, 5.39, 24.464], [7.133, 5.716, 22.648], [1.887, 7.126, 20.802], [7.138, 8.245, 22.45], [1.884, 8.198, 24.405], [7.137, 0.468, 22.648], [1.886, 0.14, 24.463], [1.822, 5.886, 19.138], [10.634, 4.244, 24.04], [4.218, 9.668, 18.337], [5.384, 7.073, 20.794], [8.779, 7.134, 20.778], [8.887, 1.582, 22.939], [10.632, 5.716, 22.65], [6.921, 7.209, 18.766], [8.9, 9.63, 20.47], [10.554, 4.658, 18.669], [3.432, 5.837, 16.214], [7.172, 4.644, 18.818], [10.633, 8.42, 16.758], [9.516, 1.092, 15.166], [10.503, 4.749, 16.337], [6.763, 7.276, 16.388], [0.776, 4.268, 12.933], [1.288, 2.38, 12.192], [3.62, 7.048, 18.87], [3.847, 5.983, 13.984], [3.137, 1.91, 15.91], [10.359, 7.972, 12.202], [6.988, 3.474, 16.729], [7.009, 1.074, 11.299], [5.35, 4.144, 13.294], [7.384, 1.998, 18.772], [1.548, 6.389, 17.061]]}, "notes_on_the_results": {"known_limit": "Where our DFT code holds a lanthanide's 4f shell in the core, it uses pslibrary's PAW files with an added f projector. That projector was set by agreement with VASP, so a repeat in VASP isn't wholly independent. "}, "run_times": ["melt and quench of 2 cells with the learned potential PET-MAD, 64 runs (164 atoms): 3,372 to 6,911 s each on 4 vCPUs (AMD EPYC).", "r²SCAN relaxation in our DFT code, 128 runs (164 atoms): 130 to 1,704 s each on 16 vCPUs (AMD EPYC, Intel Xeon).", "HSE06 single point in our DFT code, 4 runs (164 atoms): 450 to 790 s each on 16 vCPUs (AMD EPYC)."]}